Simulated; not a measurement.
{"formula": "Np2Co2In", "space_group": "P4/mbm", "property": "relaxed structure and formation energy", "method": {"name": "r²SCAN", "program": "dft", "known_error": "On compounds of Pa to Cm in our tests, with or without rVV10, it missed over 50 measured formation enthalpies by 0.07 to 0.08 eV per atom and 147 volumes by 2.2% on average."}, "notes": ["A learned potential took the relaxation's first steps, and DFT finished it. No distortion of lower symmetry was looked for, except any that an order of spins or orbitals brings, so the crystal may be unstable against one.", "The values with spin–orbit coupling rest on a further run, with no atom moved and the spins started along c. All the others leave it out. With Pa to Cm we haven't tested the coupling's effect on the formation energy, which can differ much between functionals.", "The hull is built from a list of measured and predicted phases of these elements, in the same method. Most of those were relaxed by a learned potential and then loosely by DFT, which in a few left the potential's cell as it was.", "In our tests the cohesive energies of 22 transition metals missed by 0.4 eV per atom on average, and a compound carries its elements' errors in proportion.", "In our tests the cohesive energies of Th to Cm missed by up to 1 eV per atom.", "The states at the Fermi level are averaged over about 0.1 eV.", "Our list of phases has no other structure of this formula, so none was compared.", "r²SCAN puts the magnetic metals Cr, Fe and Co too low in energy beside many of their compounds, so one that has been made can seem unstable, most of all where that element is among its competing phases. In our tests, the formation energies of CoSb, Co₂P, Zr₂Co, HfCo₂, FeGe, FeSi and Cr₃Si lay about 0.1 to 0.2 eV per atom above measured ones, but those of Pt's alloys with Cr or Fe (CrPt₃, FePt, FePt₃ and Fe₃Pt) lay about as far below.", "A partly filled 5f shell has several states in r²SCAN, and a calculation can end in one that is up to 0.1 eV per atom above the lowest, with another gap and another ranking of the magnetic orders. In our tests, r²SCAN's volumes for metals with moments on uranium, plutonium or americium ran from 6% too small to 15% too large.", "The moments on neptunium are the spins alone, without the orbital moment, which opposes the spin and is usually as large or larger. The real moments on neptunium, and their order, may be quite different, and in many such metals they vanish.", "Neptunium has no stable isotope, so this crystal is radioactive.", "DFT can miss strong correlation in the 5f bands of neptunium, so the real states at the Fermi level may be quite different.", "r²SCAN can give a metal moments that are too large, or that the real one lacks, and can choose the wrong order."], "values": {"formation_energy_eV_per_atom": -0.124, "energy_above_hull_meV_per_atom": 50, "cohesive_energy_eV_per_atom": 4.24, "band_gap_eV": 0.0, "states_at_fermi_level_per_eV_per_atom": 1.0, "unenhanced_sommerfeld_coefficient_mJ_per_K2_per_mol_of_atoms": 2.35, "density_g_per_cm3": 12.12, "volume_Å3_per_atom": 19.37, "magnetic_order": "ferrimagnetic", "kind_of_order_is_decided_in_this_method": true, "net_moment_μB_per_formula_unit": 6.06, "formation_energy_with_spin_orbit_eV_per_atom": -0.138, "band_gap_with_spin_orbit_eV": 0.0, "states_at_fermi_level_with_spin_orbit_per_eV_per_atom": 1.07, "dimensions_of_bonding": 3, "is_polar": false, "nearest_neighbours_Å": {"Np–Co": 2.74, "Co–In": 2.96}, "neighbours": {"Np": "6 Co (2 at 2.74 and 4 at 2.84 Å), 4 In at 3.28 Å and 3 Np (2 at 3.39 and 1 at 3.59 Å)", "Co": "6 Np (2 at 2.74 and 4 at 2.84 Å), 1 Co at 2.79 Å and 2 In at 2.96 Å", "In": "4 Co at 2.96 Å, 8 Np at 3.28 Å and 2 In at 3.39 Å"}, "lowest_mixture_of_other_formulas": [{"formula": "NpCo3", "space_group": "R-3m", "share_of_atoms": 0.533, "formation_energy_eV_per_atom": -0.06, "structure_is_by_analogy": true}, {"formula": "NpIn", "space_group": "P4/mmm", "share_of_atoms": 0.4, "formation_energy_eV_per_atom": -0.356, "structure_is_by_analogy": true}, {"formula": "Np", "share_of_atoms": 0.067}], "energy_above_that_mixture_meV_per_atom": 50}, "structure": {"cell": {"a": 7.557, "c": 3.391}, "sites": [["Np", "4g", 0.1678, 0.6678, 0], ["Co", "4h", 0.3694, 0.8694, 0.5], ["In", "2b", 0, 0, 0.5]], "relaxed_in": "r²SCAN", "before_relaxation": {"source": "a calculated one from the Open Quantum Materials Database", "left_out_as_compressed": true, "compared_with": "the relaxed cell, which is over 3% larger"}}, "notes_on_the_results": {"notes": ["The formation energy is relative to α-Np, ferromagnetic fcc Co (lower in r²SCAN than its usual form) and tetragonal In."]}, "run_times": {"relaxation_and_ground_state": ["r²SCAN single point, 13 runs (10 atoms, spin-polarised): from 38 s (63 k-points) to 11 min (192 k-points, light settings) on 4 vCPUs (AMD EPYC), summing to 55 min.", "r²SCAN single point, 36 runs (spin-polarised): from 49 s to 22 min (both of those: 20 atoms, 96 k-points, light settings) on 16 vCPUs, summing to 2.5 h.", "r²SCAN relaxation, 2 runs (10 atoms, spin-polarised): 1.7 min (192 k-points, 4 steps) and 2.5 min (275 k-points, 8 steps) on 16 vCPUs (AMD EPYC).", "r²SCAN relaxation, 2 runs (20 atoms, spin-polarised): 28 min (120 k-points, 2 steps) and 3.5 h (96 k-points, 19 steps) on 32 vCPUs (AMD EPYC).", "r²SCAN single point, with its SCF unconverged, 3 runs (10 atoms, 192 k-points, spin-polarised, light settings): 9.0 to 11 min each on 4 vCPUs (AMD EPYC), summing to 30 min.", "r²SCAN single point, with its SCF unconverged (10 atoms, 192 k-points, spin-polarised, light settings): 4.9 min on 16 vCPUs (AMD EPYC).", "r²SCAN relaxation, with its SCF unconverged, 2 runs (20 atoms, spin-polarised): 3.6 min (96 k-points) and 5.0 min (120 k-points) on 16 vCPUs (AMD EPYC).", "r²SCAN single point with band energies (10 atoms, 450 k-points, bands at 138 k-points, spin-polarised): 73 s on 16 vCPUs (AMD EPYC).", "r²SCAN single point with density of states (10 atoms, 108 k-points, 864-point k-mesh for the density of states, spin-polarised): 40 s on 16 vCPUs (AMD EPYC).", "r²SCAN+SOC single point with density of states (10 atoms, 108 k-points, 864-point k-mesh for the density of states): 4.5 min on 16 vCPUs (AMD EPYC).", "Together these used 178 vCPU-hours."]}}